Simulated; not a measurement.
{"formula": "C6H18Cl4P2Re", "space_group": "P2_1/c", "property": "electric field gradients and quadrupole couplings", "method": {"name": "r²SCAN+rVV10", "program": "dft", "known_error": "In our tests on 74 crystals, none a known magnet or with a U, 83 quadrupole couplings lay typically 10% from the measured ones, but small ones can be far off, and in four salts with nearly degenerate d orbitals Fe's Mössbauer splittings were mostly 1.6 to 3 times too large."}, "notes": ["The gradients are for atoms at rest. Vzz is the tensor's principal value of largest size. A coupling is the size of eQVzz/h, for the isotope's tabulated quadrupole moment Q (Stone, IAEA, INDC(NDS)-0833, 2021). A site's number counts its element's sites in the structure's order. The gradients are calculated with harder PAW data than usual, which can change the gradients at elements other than Re by about a tenth.", "Spin–orbit coupling is left out, which can move the gradients at and beside Re. In our tests it moved some heavy elements' by next to nothing, and Bi's in Bi₂Se₃ by over half.", "The gradients are those of the magnetic state, whose order, uneven filling of the orbitals or slight distortion can give a site a gradient or an asymmetry that the structure's symmetry forbids. Where it makes a site's atoms differ, the largest is given. An NQR line leaves out the hyperfine field of that order, which would split it.", "Our tests had no ²H. Where water or a CH₃, NH₃ or NH₄ group turns, a measured coupling is an average, and can be far smaller.", "The remaining notes are on the crystal's structure and ground state.", "Without a U, the gap in r²SCAN+rVV10 of a compound with moments on an open d shell can be several times too narrow.", "With spin–orbit coupling a gap in r²SCAN+rVV10 is usually too narrow, so it needn't be nearer the real one than the gap without.", "The magnetic orders were compared without spin–orbit coupling, which is strong on Re, and can change which is lowest.", "r²SCAN+rVV10 can choose the wrong magnetic order, or give one to a crystal that really has none."], "caution": "The crystal's structure or ground state is in some doubt; see the notes after the results.", "structure": {"cell": {"a": 6.497, "b": 8.425, "c": 13.117, "beta": 100.37}, "sites": [["Re", "2a", 0, 0, 0], ["C", "4e", 0.0027, 0.1284, 0.6344], ["C", "4e", 0.325, 0.1601, 0.2323], ["C", "4e", 0.3697, 0.1721, 0.5448], ["P", "4e", 0.1838, 0.2211, 0.1067], ["H", "4e", 0.095, 0.5922, 0.9384], ["H", "4e", 0.096, 0.6777, 0.8145], ["H", "4e", 0.089, 0.0267, 0.672], ["H", "4e", 0.2139, 0.1056, 0.2749], ["H", "4e", 0.2913, 0.1344, 0.4681], ["H", "4e", 0.3984, 0.2619, 0.2757], ["H", "4e", 0.4275, 0.0681, 0.5911], ["H", "4e", 0.4434, 0.073, 0.2217], ["H", "4e", 0.4992, 0.2499, 0.5357], ["Cl", "4e", 0.1855, 0.6951, 0.6072], ["Cl", "4e", 0.2514, 0.5044, 0.393]], "relaxed_in": "r²SCAN+rVV10", "starting_structure": "a measured one from the Crystallography Open Database"}, "values": {"sites": {"Re": {"Vzz_1e21_V_per_m2": -17.0, "asymmetry": 0.22, "Vzz_axis": "towards a neighbouring P", "isotope": "187Re", "quadrupole_coupling_size_MHz": 795, "highest_NQR_line_MHz": 236}, "C1": {"Vzz_1e21_V_per_m2": 1.09, "asymmetry": 0.13}, "C2": {"Vzz_1e21_V_per_m2": 1.05, "asymmetry": 0.29}, "C3": {"Vzz_1e21_V_per_m2": 1.09, "asymmetry": 0.55}, "P": {"Vzz_1e21_V_per_m2": -6.34, "asymmetry": 0.02}, "H1": {"Vzz_1e21_V_per_m2": 2.75, "asymmetry": 0.01, "isotope": "2H", "quadrupole_coupling_size_MHz": 0.19, "highest_NQR_line_MHz": 0.143}, "H2": {"Vzz_1e21_V_per_m2": 2.7, "asymmetry": 0.02, "isotope": "2H", "quadrupole_coupling_size_MHz": 0.187, "highest_NQR_line_MHz": 0.141}, "H3": {"Vzz_1e21_V_per_m2": 2.71, "asymmetry": 0.03, "isotope": "2H", "quadrupole_coupling_size_MHz": 0.187, "highest_NQR_line_MHz": 0.142}, "H4": {"Vzz_1e21_V_per_m2": 2.76, "asymmetry": 0.02, "isotope": "2H", "quadrupole_coupling_size_MHz": 0.191, "highest_NQR_line_MHz": 0.144}, "H5": {"Vzz_1e21_V_per_m2": 2.77, "asymmetry": 0.01, "isotope": "2H", "quadrupole_coupling_size_MHz": 0.192, "highest_NQR_line_MHz": 0.144}, "H6": {"Vzz_1e21_V_per_m2": 2.71, "asymmetry": 0.02, "isotope": "2H", "quadrupole_coupling_size_MHz": 0.187, "highest_NQR_line_MHz": 0.141}, "H7": {"Vzz_1e21_V_per_m2": 2.73, "asymmetry": 0.01, "isotope": "2H", "quadrupole_coupling_size_MHz": 0.189, "highest_NQR_line_MHz": 0.142}, "H8": {"Vzz_1e21_V_per_m2": 2.76, "asymmetry": 0.02, "isotope": "2H", "quadrupole_coupling_size_MHz": 0.19, "highest_NQR_line_MHz": 0.144}, "H9": {"Vzz_1e21_V_per_m2": 2.66, "asymmetry": 0.01, "isotope": "2H", "quadrupole_coupling_size_MHz": 0.184, "highest_NQR_line_MHz": 0.139}, "Cl1": {"Vzz_1e21_V_per_m2": 14.1, "asymmetry": 0.36, "isotope": "35Cl", "quadrupole_coupling_size_MHz": 27.9, "highest_NQR_line_MHz": 14.2}, "Cl2": {"Vzz_1e21_V_per_m2": 14.1, "asymmetry": 0.36, "isotope": "35Cl", "quadrupole_coupling_size_MHz": 27.8, "highest_NQR_line_MHz": 14.2}}}, "ground_state": {"method": "r²SCAN+rVV10", "program": "dft", "energy_above_hull_meV_per_atom": 3, "magnetic_order": "ferromagnetic", "kind_of_order_is_decided_in_this_method": false}, "notes_on_the_results": {"notes": ["By Löwdin's projections, Re's d orbitals hold 5.41 electrons, and dxy + dx²−y² − (dxz + dyz)/2 − dz² is −0.16, with z along the axis of Vzz. These counts move charge from anions to cations, so they compare only between sites with like neighbours, and to about 0.03 electron. A positive imbalance makes Vzz more positive, but uneven p orbitals, which aren't counted, often outweigh it.", "The remaining notes are on the crystal's structure and ground state.", "The magnetic order is undecided, since the lowest states are too close to rank with confidence.", "The gap depends on the order: in r²SCAN+rVV10 and on the same k-points, another state, with opposed spins and no net moment, has a gap that is 0.06 eV wider."]}, "run_times": {"this_property": ["r²SCAN+rVV10 single point with electric field gradients (62 atoms, 72 k-points, spin-polarised, 800 eV cutoff): 2.2 min on 16 vCPUs (AMD EPYC).", "r²SCAN+rVV10 single point (62 atoms, 72 k-points, spin-polarised): 63 s on 16 vCPUs (AMD EPYC).", "Together these used 52 vCPU-minutes."]}}